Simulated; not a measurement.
{"formula": "Y2CoRhGa4", "space_group": "Amm2", "property": "Bader charges", "method": {"name": "r²SCAN, with Bader's analysis of the density", "program": "our DFT code", "known_error": "In our tests on over 100 crystals, our DFT code's and VASP's mean charges of an element differed by 0.01 e in the median, and by about 0.3 e at most, in perchlorates, where our DFT code's match a calculation with all the electrons."}, "notes": ["Sites are numbered by element in the order of the structure's list, and are given only where an element's atoms differ by 0.05 e or more.", "A Bader charge is not an oxidation state: in a salt it's usually smaller, and in an alloy it also counts how the atoms share the space.", "Our own script averages the atoms' charges, and gives any maximum of the density on a bond between two like atoms of a non-metal or metalloid to those atoms.", "Electrons between the atoms, as in an electride, count as an atom's unless the density has a maximum there.", "The remaining notes are on the crystal's structure and ground state.", "r²SCAN puts the magnetic metals Cr, Fe and Co too low in energy beside many of their compounds, so one that has been made can seem unstable, most of all where that element is among its competing phases.", "A non-collinear magnetic order, of which none was calculated, may be lower.", "r²SCAN can give a metal moments that are too large, or that the real one lacks, and can choose the wrong order."], "structure": {"cell": {"a": 6.669, "b": 4.205, "c": 10.098}, "sites": [["Y", "2a", 0, 0, 0], ["Y", "2b", 0.5, 0, 0.1524], ["Co", "2a", 0, 0, 0.2873], ["Rh", "2b", 0.5, 0, 0.8711], ["Ga", "4c", 0.1887, 0, 0.7173], ["Ga", "4c", 0.2993, 0, 0.4333]], "relaxed_in": "r²SCAN", "starting_structure": "a calculated one from the Open Quantum Materials Database"}, "values": {"mean_charges_e": {"Y": 1.66, "Co": -0.72, "Rh": -1.31, "Ga": -0.32}, "charges_of_unlike_sites_e": {"Y1": 1.64, "Y2": 1.69, "Ga1": -0.42, "Ga2": -0.23}, "mean_basin_volumes_Å3": {"Y": 15.3, "Co": 16.5, "Rh": 21.4, "Ga": 18.3}}, "ground_state": {"method": "r²SCAN", "program": "our DFT code", "energy_above_hull_meV_per_atom": 54, "magnetic_order": "antiferromagnetic"}, "run_times": {"this_property": ["Our DFT code, r²SCAN single point with Bader charges (16 atoms, 378 k-points, spin-polarised): 2.7 min on 16 vCPUs (AMD EPYC)."]}}